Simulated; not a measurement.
{"formula": "LaMg2InSn", "space_group": "I4mm", "property": "Bader charges", "method": {"name": "r²SCAN, with Bader's analysis of the density", "program": "our DFT code", "known_error": "In our tests on over 100 crystals, our DFT code's and VASP's mean charges of an element differed by 0.01 e in the median, and by about 0.3 e at most, in perchlorates, where our DFT code's match a calculation with all the electrons."}, "notes": ["A Bader charge is not an oxidation state: in a salt it's usually smaller, and in an alloy it also counts how the atoms share the space.", "Our own script averages the atoms' charges, and gives any maximum of the density on a bond between two like atoms of a non-metal or metalloid to those atoms.", "Electrons between the atoms, as in an electride, count as an atom's unless the density has a maximum there.", "The values leave out spin–orbit coupling."], "values": {"mean_charges_e": {"La": 1.41, "Mg": 1.43, "In": -2.1, "Sn": -2.16}, "mean_basin_volumes_Å3": {"La": 27.1, "Mg": 8.2, "In": 44.4, "Sn": 45.2}}, "structure": {"cell": {"a": 4.603, "c": 12.565}, "sites": [["La", "2a", 0, 0, 0], ["Mg", "4b", 0, 0.5, 0.2476], ["In", "2a", 0, 0, 0.3828], ["Sn", "2a", 0, 0, 0.6052]], "relaxed_in": "r²SCAN", "starting_structure": "a calculated one from the Open Quantum Materials Database"}, "ground_state": {"method": "r²SCAN", "program": "our DFT code", "energy_above_hull_meV_per_atom": 26, "magnetic_order": "none"}, "run_times": {"this_property": ["Our DFT code, r²SCAN single point with Bader charges (5 atoms, 800 k-points): 18 s on 4 vCPUs (AMD EPYC)."]}}